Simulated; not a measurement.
{"formula": "LuH2", "space_group": "Fm-3m", "property": "plasma frequency and Fermi velocity", "method": {"name": "r²SCAN", "program": "The DFT code and BoltzTraP2 26.3.1", "known_error": "In our tests on 28 metals, its plasma frequencies missed the measured ones by 13% in the median and were mostly too high, most of all in the magnets Fe and FeSn, at 1.7 and 2.6 times the measured."}, "notes": ["BoltzTraP2 interpolated the bands from 220 irreducible k-points. The sums over the Fermi surface are at 300 K, without spin–orbit coupling. The plasma frequency is Drude's, unscreened. All electrons are taken to have one mean free path λ, which isn't calculated. Correlations that make electrons heavier are left out."], "values": {"plasma_frequency_eV": 5.27, "rms_fermi_velocity_1e5_m_per_s": 7.8, "resistivity_times_mean_free_path_1e-16_ohm_m2": 13.9}, "structure": {"cell": {"a": 4.993}, "sites": [["Lu", "4a", 0, 0, 0], ["H", "8c", 0.25, 0.25, 0.25]], "relaxed_in": "r²SCAN", "starting_structure": "a measured one from the Crystallography Open Database"}, "ground_state": {"method": "r²SCAN", "program": "dft", "energy_above_hull_meV_per_atom": 0, "magnetic_order": "none"}, "run_times": {"this_property": ["r²SCAN single point with band energies, 3 runs (3 atoms, 11×11×11 k-mesh): from 4 s (bands at 84 k-points) to 5 s (bands at 320 k-points) on 4 vCPUs (AMD EPYC), summing to 13 s.", "BoltzTraP2, band interpolation and Boltzmann transport, 2 runs (3 atoms, 1 band): 5 s (84 irreducible k-points) and 5 s (220 irreducible k-points) on 4 vCPUs (AMD EPYC).", "Together these used 92 vCPU-seconds."]}}